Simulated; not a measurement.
{"formula": "Ti4O7", "space_group": "P1", "property": "the band gap as a Kohn–Sham gap plus an explicit derivative discontinuity", "method": {"name": "the GLLB-SC potential, starting from the crystal as relaxed in r²SCAN+U (U = 1.4 eV on Ti)", "program": "GPAW 26.7.0", "run_in": "GLLB-SC", "in_general": "Kuisma and colleagues' potential (2010) models exact exchange, and jumps when an electron is added. It runs self-consistently on the ground state's structure, in any antiferromagnetic order, without spin–orbit coupling. Against measured gaps (Tran and Blaha's list, 2017), at measured cells, ours err by 0.35 eV without bias for 29 common s–p semiconductors. They average 0.8 eV too high for 19 wide-gap insulators, and 0.9 too low for four copper(I) compounds. GPAW gives the levels and the discontinuity, and our own scripts find the band edges. Any check in JDFTx uses pseudopotentials from an atomic solver of our own, since it can't read GPAW's files.", "caveats": ["GLLB-SC is erratic for antiferromagnets. In our tests Fe₂O₃'s gap lay 2.8 eV over the measured one, and those of MnO, Cr₂O₃, CoO and NiO 0.3 to 1.3 under."]}, "notes": ["GLLB-SC is erratic for antiferromagnets. In our tests Fe₂O₃'s gap lay 2.8 eV over the measured one, and those of MnO, Cr₂O₃, CoO and NiO 0.3 to 1.3 under. Where a second program found a gap too, that differed from GPAW's by up to 0.9 eV."], "values": {"band_gap_in_GLLB-SC_in_eV": 0.91, "excess_of_the_least_direct_gap_over_the_band_gap_in_GLLB-SC_in_eV": 0.02}, "structure": {"cell": {"a": 5.651, "b": 6.948, "c": 7.138, "alpha": 63.92, "beta": 71.25, "gamma": 75.47}, "sites": [["Ti", "1a", 0, 0, 0], ["Ti", "1a", 0.0019, 0.9982, 0.5052], ["Ti", "1a", 0.4323, 0.7323, 0.3201], ["Ti", "1a", 0.4498, 0.7482, 0.8139], ["Ti", "1a", 0.5157, 0.2787, 0.6556], ["Ti", "1a", 0.5365, 0.2651, 0.1543], ["Ti", "1a", 0.8978, 0.4734, 0.6713], ["Ti", "1a", 0.9143, 0.467, 0.1715], ["O", "1a", 0.0903, 0.701, 0.4903], ["O", "1a", 0.1259, 0.8873, 0.7602], ["O", "1a", 0.176, 0.2583, 0.7915], ["O", "1a", 0.2561, 0.4642, 0.0498], ["O", "1a", 0.3323, 0.8284, 0.0657], ["O", "1a", 0.3738, 0.0242, 0.3201], ["O", "1a", 0.5115, 0.4273, 0.3369], ["O", "1a", 0.5412, 0.5962, 0.6147], ["O", "1a", 0.6303, 0.9782, 0.6531], ["O", "1a", 0.6876, 0.2038, 0.8976], ["O", "1a", 0.7431, 0.5399, 0.9384], ["O", "1a", 0.802, 0.7434, 0.1792], ["O", "1a", 0.8828, 0.1532, 0.2176], ["O", "1a", 0.9146, 0.3208, 0.4752]], "relaxed_in": "r²SCAN+U (U = 1.4 eV on Ti)", "starting_structure": "a measured one from the Crystallography Open Database"}, "notes_on_the_results": {"notes": ["Band gap in GLLB-SC, by GPAW, on the structure and in the magnetic order that r²SCAN+U gave: 0.91 eV, indirect. The least direct gap is 0.93 eV. That is in the zone of the magnetic cell, which is twice as large as the crystal's primitive cell and folds its bands. It began from free atoms with the ground state's moments, so a shell that has a choice of orbitals may have filled others than the ground state's.", "The Kohn–Sham levels lie 0.71 eV apart, and the derivative discontinuity raises the empty ones by 0.19 eV.", "Band gap in r²SCAN+U itself, by our DFT code in the ground state: 0.64 eV, indirect.", "Moments within atomic spheres in GLLB-SC: Ti 0.04 to 0.82 μB (r²SCAN+U has 0.03 to 0.61)."], "on_the_method": {"caveats": ["The least direct gap is 0.93 eV. That is in the zone of the magnetic cell, which is twice as large as the crystal's primitive cell and folds its bands. It began from free atoms with the ground state's moments, so a shell that has a choice of orbitals may have filled others than the ground state's."]}}, "run_times": {"this_calculation": ["GPAW, GLLB-SC ground state and band-edge search (44 atoms, 48 k-points, spin-polarised): 11 h on 16 vCPUs (Intel Xeon)."]}}